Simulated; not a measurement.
{"formula": "U2Ir2Sn", "space_group": "P4/mbm", "property": "surface energy and work function", "of": {"face": "(1 0 0)", "terminations": ["Sn, with Ir at 1.04 Å beneath it as cut", "Ir, with U at 0.25 Å beneath it as cut"]}, "method": {"name": "r²SCAN on a slab", "program": "dft", "known_error": "In our r²SCAN tests on four faces of Fe and Ni, work functions were 0.25 to 1.0 eV too low, and Fe's mean surface energy matched measurement; other magnets' are untested."}, "notes": ["The slab was started in the crystal's magnetic order, and no other was tried at the face.", "Its f electrons can settle in other orbitals than the crystal's, which isn't checked directly. In our tests that moved a metal's surface energy by about 0.1 J/m², and made an oxide's far too high.", "The surface stress is rough: in our test on one face of a metal, it went from 0.8 to 1.9 N/m with the mesh and the thickness.", "The moments are sizes, for each element's outermost atoms, however deep those lie. Each is within a sphere whose radius is about 0.4 of its atom's shortest bond, so a change in that bond at the face changes the value by that alone.", "The slab's two sides differ, so its energy and stress are their means, and any pair of numbers is in the order of the terminations.", "The slab is bare and stoichiometric. A learned potential (PET-OMat) chose its cut and starting positions, from which r²SCAN relaxed it, with its middle held. A reconstruction may have been missed, and no other thickness was tried.", "The values leave out spin–orbit coupling.", "The remaining notes are on the crystal's structure and ground state.", "A partly filled 5f shell has several states in r²SCAN, and a calculation can end in one that is up to 0.1 eV per atom above the lowest, with another gap and another ranking of the magnetic orders. In our tests, r²SCAN's volumes for metals with moments on uranium ran from 4% too small to 7% too large.", "DFT can miss strong correlation in the 5f bands of uranium, so the real states at the Fermi level may be quite different.", "r²SCAN can give a metal moments that are too large, or that the real one lacks, and can choose the wrong order."], "caution": "The crystal's structure or ground state is in some doubt; see the notes after the results.", "structure": {"cell": {"a": 7.654, "c": 3.615}, "sites": [["U", "4g", 0.1697, 0.6697, 0], ["Ir", "4h", 0.3649, 0.8649, 0.5], ["Sn", "2b", 0, 0, 0.5]], "relaxed_in": "r²SCAN", "starting_structure": "a calculated one from the Materials Project", "slab": {"atoms": 40, "thickness_A": 15.3, "surface_cell": {"a": 7.23, "b": 8.46, "gamma": 115.3}}}, "values": {"mean_surface_energy_J_per_m2": 1.42, "work_function_eV": [4.27, 3.9], "mean_tensile_surface_stress_averaged_over_directions_N_per_m": 1.2, "outer_atoms_move_out_from_slab_middle_A": [{"Sn": -0.12}, {"Ir": -0.14}], "moment_within_spheres_of_topmost_atoms_μB": [{"U": 1.98}, {"U": 1.82}], "their_moment_within_spheres_in_the_crystal_μB": [{"U": 1.77}, {"U": 1.77}]}, "ground_state": {"method": "r²SCAN", "program": "dft", "energy_above_hull_meV_per_atom": 21, "magnetic_order": "antiferromagnetic"}, "notes_on_the_results": {"notes": ["The cut breaks 14.5 U–Ir (2.97 Å), 14.5 U–Sn (3.36 Å), 7.2 Ir–Sn (2.99 Å), 3.6 Ir–Ir (2.93 Å) and 3.6 U–U (3.67 Å) bonds per nm², for the two new faces together.", "Another cut of this face gives 1.42 J/m².", "Another cut of this face gives 1.42 J/m², as the mean of its two sides.", "The remaining notes are on the crystal's structure and ground state.", "The ground state's moments on uranium are the spins alone, without the orbital moments that spin–orbit coupling brings. The real moments on uranium, and their order, may be quite different, and in many such metals they vanish.", "In its magnetic order, a distortion shifts atoms by up to 0.01 Å, which is averaged out in the structure that is given."]}, "run_times": {"this_property": ["The learned potential PET-OMat, first guess at the structure, which DFT may not use (20 atoms): 12 s on 4 vCPUs (AMD EPYC).", "The learned potential PET-OMat, screening and relaxations of candidate slabs, 3 runs (at most 96 atoms): from 76 s (1 face) to 2.8 min (7 faces) on 16 vCPUs, summing to 5.8 min.", "r²SCAN relaxation in a fixed cell, 4 runs (spin-polarised, cell with vacuum): from 5.5 min (40 atoms, 25 k-points, 5 steps) to 20 min (80 atoms, 9 k-points, 9 steps) on 16 vCPUs, summing to 46 min.", "r²SCAN single point, 7 runs (spin-polarised): from 6.0 min (20 atoms, 625 k-points) to 14 min (40 atoms, 288 k-points) on 16 vCPUs, summing to 74 min.", "r²SCAN relaxation in a fixed cell, with its SCF unconverged, 2 runs (40 atoms, 20 k-points, spin-polarised, cell with vacuum): 31 to 38 min each on 16 vCPUs (AMD EPYC).", "r²SCAN relaxation in a fixed cell, unfinished, 2 runs (40 atoms, 20 k-points, spin-polarised, cell with vacuum): 7.5 h each on 32 vCPUs.", "Together these used 532 vCPU-hours.", "These runs were for 6 cuts of its faces together."]}}